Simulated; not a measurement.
{"formula": "NbNiTe5", "space_group": "Cmcm", "property": "optical response and colour of a metal", "method": {"name": "r²SCAN+rVV10", "program": "dft", "known_error": "In our tests on 21 metals, its reflectance near 633 nm missed the measured one by 4 percentage points in the median, but by 19 to 28 in copper, TiN and AuAl₂, and in an earlier test by 38 in VN."}, "notes": ["The spectrum is that of independent particles, without local fields or spin–orbit coupling. The free electrons' damping isn't calculated, but taken as 0.1 eV. The transitions between bands are smeared by 0.1 eV, and their lifetimes, which would smooth peaks and dips, are left out.", "A reflectance is a flat surface's at normal incidence, and the colour is that of its mirror reflection in daylight. They and ε are means over polarisations. The film is free-standing and has that mean ε, and the sunlight is AM1.5G. The sphere is far smaller than the wavelength, and a value for a range is a mean over photon energy.", "Local fields would change ε most for light polarised perpendicular to its layers.", "The lowest plasmon is taken as the first energy at which ε₁ rises through zero with an ε₂ under 2, or under 5 if that zero is sharp. The strongest peak of energy loss can lie far higher. Over 8 eV ε₁ often grazes zero, so the plasmon can be many eV wide, and another zero could have counted. Its energy hasn't been tested against measurement."], "structure": {"cell": {"a": 3.683, "b": 13.386, "c": 15.109}, "sites": [["Ni", "4a", 0, 0, 0], ["Nb", "4c", 0, 0.4891, 0.25], ["Te", "4c", 0, 0.8293, 0.25], ["Te", "8f", 0, 0.1006, 0.1441], ["Te", "8f", 0, 0.3957, 0.0743]], "relaxed_in": "r²SCAN+rVV10", "starting_structure": "a calculated one from the Materials Project"}, "values": {"unscreened_plasma_energy_of_free_electrons_eV": 2.99, "least_unscreened_plasma_energy_over_polarisations_eV": 1.4, "polarisation_of_plasmon_and_onset": "along a", "lowest_plasmon_eV": 18.37, "interband_onset_eV": null, "reflectance_percent": {"450 nm": 41, "550 nm": 45, "633 nm": 48, "650 nm": 48}, "permittivity_at_633_nm": {"ε1": 2.5, "ε2": 15}, "interband_ε2": {"0.5 eV": 40, "0.75 eV": 33, "1 eV": 28, "1.25 eV": 20, "1.5 eV": 16, "2 eV": 14, "3 eV": 13, "5 eV": 7.1}, "colour_CIELAB": {"L*": 73, "a*": 2, "b*": 4, "C*": 4}, "sunlight_absorbed_by_an_opaque_piece_percent": 50, "daylight_through_a_10_nm_film_percent": 34, "width_of_hyperbolic_range_eV": 0.0, "absorption_of_a_small_sphere_in_water_um2_per_um3": {"400 to 700 nm": 15, "700 to 1350 nm": 5.8}, "mean_interband_ε2_from_800_to_2500_nm": 26}, "ground_state": {"method": "r²SCAN+rVV10", "program": "dft", "energy_above_hull_meV_per_atom": 0, "magnetic_order": "none"}, "notes_on_the_results": {"notes": ["The free electrons' plasma energy is 2.99 eV (4.1 along a, 1.4 along b and 2.9 along c). The plasmon is given for light polarised along a, where the crystal conducts best. That polarisation's ε₁ first rises through zero at 1.05 eV, but with an ε₂ of 19 that is too damped to count as a plasmon. The lowest zero that is sharp, or has little loss, is the plasmon at 18.37 eV.", "For light polarised along a, the ε₂ of the transitions between bands is already over 1 at 0.3 eV, the lowest energy that is looked at, so no onset is given. A clear window, in which it stays under 1 just above the plasmon, is looked for only where the plasmon lies under 5 eV.", "At 633 nm, by axis, ε is −3.6 + 20i along a, 11 + 10i along b and −0.29 + 15i along c. Depending on the polarisation, it reflects 57% along a, 38% along b and 49% along c, a contrast of 19 points.", "The absorption of a small sphere of it in water has no strong, clear peak between 0.5 and 5 eV, but rises to 61 μm² per μm³ by 5 eV. The sphere's plasmon needs ε₁ near −3.5 and a small ε₂.", "From 3.08 eV to 5.46 eV, ε₁ is negative for one polarisation and positive for another, and that is the widest of several such stretches. But to count as hyperbolic it has to be larger in size than ε₂ in both, and no such range is 0.05 eV wide. Within that stretch it comes nearest at 4.60 eV, where ε is −2.7 + 7.1i along a, 2.0 + 7.9i along b and −1.8 + 7.8i along c."]}, "run_times": {"this_property": ["r²SCAN+rVV10 single point with independent-particle optics (14 atoms, 225 k-points, 122 empty bands): 38 min on 16 vCPUs (AMD EPYC)."]}}